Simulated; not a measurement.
{"formula": "Ba2CuMgCr2F14", "space_group": "C2/c", "property": "band gap", "method": {"name": "HSE06, without phonons or spin–orbit coupling", "program": "dft", "known_error": "In our tests on 44 magnetic insulators of 3d metals, HSE06 missed the measured gap, mostly an edge of absorption, by 0.7 eV on average, and was usually too wide."}, "notes": ["Excitations within a partly filled d shell can absorb light far below this gap.", "Coordinates of k are in the reciprocal axes of the conventional cell.", "The remaining notes are on the crystal's structure and ground state.", "r²SCAN+U can choose the wrong magnetic order, or give one to a crystal that really has none."], "caution": "The crystal's structure or ground state is in some doubt; see the notes after the results.", "structure": {"cell": {"a": 13.932, "b": 5.168, "c": 14.41, "beta": 91.44}, "sites": [["Ba", "8f", 0.1853, 0.4299, 0.1207], ["Cu", "4a", 0, 0, 0], ["Mg", "4e", 0, 0.9442, 0.25], ["Cr", "8f", 0.1183, 0.4881, 0.373], ["F", "8f", 0.0052, 0.3871, 0.6627], ["F", "8f", 0.0508, 0.0635, 0.1215], ["F", "8f", 0.0774, 0.3084, 0.4827], ["F", "8f", 0.108, 0.1965, 0.2901], ["F", "8f", 0.1366, 0.217, 0.9523], ["F", "8f", 0.1666, 0.3029, 0.7755], ["F", "8f", 0.2535, 0.0962, 0.5926]], "relaxed_in": "r²SCAN+U (U = 1 eV on Cr)", "starting_structure": "a calculated one from the Materials Project"}, "values": {"band_gap_eV": 4.43, "gap_type": "direct", "valence_top_at": "zone-boundary point k = (0.5, 0.5, 0)", "conduction_bottom_at": "zone-boundary point k = (0.5, 0.5, 0)", "least_direct_gap_eV": 4.43, "sizes_of_the_largest_moments_within_atomic_spheres_μB": {"Cr": 2.41, "Cu": 0.83}}, "ground_state": {"method": "r²SCAN+U", "program": "dft", "energy_above_hull_meV_per_atom": 24, "band_gap_eV": 1.59, "magnetic_order": "ferrimagnetic", "kind_of_order_is_decided_in_this_method": false}, "notes_on_the_results": {"notes": ["Both edges belong to the majority spin.", "The valence bands are as high at a point near k = (0, 0.4, 0), to within 0.01 eV.", "The remaining notes are on the crystal's structure and ground state.", "The magnetic order is undecided, since the lowest states are too close to rank with confidence."]}, "run_times": {"this_property": ["HSE06 single point with band energies (40 atoms, 15 k-points, bands at 6 k-points, spin-polarised): 73 s on 32 vCPUs (AMD EPYC)."]}}